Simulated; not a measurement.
{"formula": "ZrTiSn", "space_group": "P4/nmm", "property": "orbital make-up of the electronic states", "method": {"name": "r²SCAN, with Löwdin's projections of the states", "program": "our DFT code", "known_error": "In our tests on 61 crystals, our DFT code and VASP agreed within 0.05 eV on a centre and 1 point on a share nine times in ten, but another choice of orbitals often changes a share by 10 to 60% of itself, and typically moves a centre by 0.1 eV, or by 0.3 for an early metal's d and 0.7 for a metal's p."}, "notes": ["Our DFT code projects the states on free atoms' orbitals, made orthogonal by Löwdin's method, and our own script averages over energy, so counts and shares are approximate.", "A shell's centre is the mean energy of the middle 80% of its filled states, over all its element's atoms, and its marks are the means around their 10% and 90% points. Its count includes its share of the bonds, so a formally empty shell has one too.", "Energies are from the Fermi level, and states are counted down to −17 eV. A shell may have gaps between its marks, so its centre is a mean and needn't be a level. Weight in a distant band can pull a mark far out, and the centre too.", "Densities of states are of both spins, and are converged to about 5%, except beside narrow peaks and in dips. Those at the Fermi level are averaged over about 0.1 eV, so beside a steep edge they take in its tail.", "The rest of the states lies in shells that aren't named, such as most elements' outer s, or in no orbital, as between the atoms. Most metals' empty p shells aren't projected on, so their neighbours' counts and shares take in part of that weight.", "These states are calculated without spin–orbit coupling, which would split Sn 5p.", "The remaining notes are on the crystal's structure and ground state.", "r²SCAN can give a metal moments that are too large, or that the real one lacks, and can choose the wrong order."], "caution": "The crystal's structure or ground state is in some doubt; see the notes after the results.", "values": {"filled_shells": {"Zr 4d": {"electrons_per_atom": 3.1, "centre_eV": -1.63, "lower_mark_eV": -4.9, "upper_mark_eV": -0.4}, "Ti 3d": {"electrons_per_atom": 2.9, "centre_eV": -1.43, "lower_mark_eV": -3.5, "upper_mark_eV": -0.4}, "Sn 5s": {"electrons_per_atom": 1.3, "centre_eV": -8.02, "lower_mark_eV": -8.8, "upper_mark_eV": -6.1}, "Sn 5p": {"electrons_per_atom": 3.2, "centre_eV": -2.71, "lower_mark_eV": -4.3, "upper_mark_eV": -1.3}}, "states_at_the_fermi_level_per_eV_per_atom": 0.54, "mean_states_per_eV_per_atom_in_ranges_from_the_fermi_level": {"−1.5 to 0 eV": 0.91, "−0.3 to 0 eV": 0.56, "0 to 0.3 eV": 0.53, "0 to 1.5 eV": 0.75}, "shares_at_the_fermi_level_percent": {"Zr 4d": 47, "Ti 3d": 44, "Sn 5p": 5, "the rest": 5}, "states_at_the_fermi_level_per_eV_per_atom_of_its_element": {"Zr 4d": 0.75, "Ti 3d": 0.7, "Sn 5s": 0.003, "Sn 5p": 0.08}}, "structure": {"origin_choice": 2, "cell": {"a": 4.033, "c": 7.787}, "sites": [["Zr", "2c", 0.25, 0.25, 0.358], ["Ti", "2a", 0.75, 0.25, 0], ["Sn", "2c", 0.25, 0.25, 0.7383]], "relaxed_in": "r²SCAN", "starting_structure": "a calculated one from the Alexandria database"}, "ground_state": {"method": "r²SCAN", "program": "our DFT code", "energy_above_hull_meV_per_atom": 0, "magnetic_order": "ferromagnetic", "kind_of_order_is_decided_in_this_method": false}, "notes_on_the_results": {"notes": ["Within 1.5 eV of the Fermi level the density of states, per eV and atom and averaged over about 0.1 eV, is highest (1.69) at −0.95 eV. It stays above half of that from −1.33 to −0.68 eV. Within 1.5 eV of the Fermi level it is lowest (0.51) at +0.25 eV.", "The remaining notes are on the crystal's structure and ground state.", "Learned potentials relaxed some other structures of this formula and put them higher, and DFT didn't calculate them, so one may still be lower.", "The magnetic order is undecided, since the lowest states are too close to rank with confidence.", "A non-collinear magnetic order, of which none was calculated, is likely to be lower."]}, "run_times": {"this_property": ["Our DFT code, r²SCAN single point with density of states (6 atoms, 405 k-points, 2,304-point k-mesh for the density of states, spin-polarised): 33 s on 16 vCPUs (Intel Xeon)."]}}